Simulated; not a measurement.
{"formula": "ZrCoAs", "space_group": "Pnma", "property": "magnetic ordering temperature, exchange couplings and magnons", "method": {"name": "r²SCAN linear response, with a classical Monte Carlo", "program": "The DFT code and UppASD 6.0.2"}, "notes": ["The spins are turned slightly, with all the electrons free to relax, and the energy is mapped on E = −Σ J e·e over pairs of unit vectors, so a positive J favours parallel spins.", "The model leaves out anisotropy, which can hold a collinear order against a small gain.", "The Curie–Weiss temperature is much rougher than an ordering temperature, and can have the wrong sign where couplings compete.", "A coupling's neighbours are the number of such pairs that an atom of its first site has, on average.", "The remaining notes are on the crystal's structure and ground state.", "r²SCAN puts the magnetic metals Cr, Fe and Co too low in energy beside many of their compounds, so one that has been made can seem unstable, most of all where that element is among its competing phases."], "caution": "Some of these results are doubtful; see the notes after them.", "values": {"neel_temperature_K": null, "mean_field_temperature_K": null, "curie_weiss_temperature_K": -72, "model_keeps_the_order": false, "magnon_bandwidth_meV": null, "mean_spins_by_hirshfeld_partitioning_μB": {"Co": 0.5}, "chief_couplings": [{"pair": "Co–Co", "distance_Å": 2.78, "neighbours": 2, "spins": "parallel", "J_meV": 8.6}, {"pair": "Co–Co", "distance_Å": 3.84, "neighbours": 2, "spins": "parallel", "J_meV": -2.1}, {"pair": "Co–Co", "distance_Å": 4.23, "neighbours": 2, "spins": "opposed", "J_meV": -0.9}, {"pair": "Co–Co", "distance_Å": 4.35, "neighbours": 4, "spins": "opposed", "J_meV": 0.4}, {"pair": "Co–Co", "distance_Å": 5.19, "neighbours": 2, "spins": "parallel", "J_meV": -1.4}, {"pair": "Co–Co", "distance_Å": 5.57, "neighbours": 2, "spins": "opposed", "J_meV": -1.0}, {"pair": "Co–Co", "distance_Å": 5.72, "neighbours": 4, "spins": "opposed", "J_meV": -0.9}]}, "structure": {"cell": {"a": 6.517, "b": 3.842, "c": 7.223}, "sites": [["Zr", "4c", 0.0158, 0.25, 0.1891], ["Co", "4c", 0.137, 0.25, 0.5628], ["As", "4c", 0.271, 0.25, 0.888]], "relaxed_in": "r²SCAN", "starting_structure": "a calculated one from the Materials Cloud three-dimensional crystals database, as copied in the data set Massive Atomic Diversity"}, "ground_state": {"method": "r²SCAN", "program": "dft", "energy_above_hull_meV_per_atom": 35, "magnetic_order": "antiferromagnetic", "kind_of_order_is_decided_in_this_method": false}, "notes_on_the_results": {"notes": ["The state that began with all its spins parallel has lost its moments, and lies 2.0 meV per spin above this order in r²SCAN, which is far less than parallel spins do in the model. So its spins don't follow the model, and none of these values can be relied on.", "In this calculation it is a metal. The spins of Co are given the atoms' own moments, by Hirshfeld's partitioning, since the DFT code's figure for the moment that turns with each is much smaller, or of the other sign. The magnons depend on that choice, and are rough.", "All of one atom's couplings add up to: Co +14.8 meV. In such a sum each counts as positive where it favours this order. The model fades them out between 12 and 24 Å, and each sum is of the faded ones, though the chief couplings are given whole. In the model, parallel spins lie 17 meV per spin above this order, with the structure held.", "Cooled in UppASD, the model ends in a spiral or canted state, 4.5 meV per spin below this order. That gain is 37.7% of the cooled state's energy. In that state the Co–Co pairs at 5.19 Å that are parallel in this order have a mean cosine of −0.86, and the Co–Co pairs at 7.56 Å that are parallel in this order have a mean cosine of −0.71.", "In a classical Monte Carlo (UppASD) the cooled state orders at 57 K, against 91 K in mean field. Since that state isn't the collinear order that was calculated, neither of its temperatures is given as a value. Couplings from small turns may not hold so far from the calculated order, so they suggest only that turning some spins would lower it. Moments this small change their size as they turn, which the model leaves out, so the temperatures may be wrong by a factor of two or more.", "The response is on a k-mesh of 500 points, with a smearing of 0.1 eV.", "A metal's distant couplings converge slowly. In our test on 142 metals of up to 16 atoms, by the force theorem, a k-mesh 1.5 times as fine, with the couplings faded out by 36 Å, changed the mean-field temperature by a median 1%. It changed those stiffnesses and magnon speeds that we would give as values by a median 3%, and one in ten by over 14%, and it reversed the order's stability against small turns in 9 of the metals.", "The remaining notes are on the crystal's structure and ground state.", "The crystal lies 35 meV per atom above another structure of this formula, one built by analogy with a form of ZrIrAs, in space group F-43m.", "The magnetic order is undecided, since the lowest states are too close to rank with confidence. DFT often gives a metal weak moments that the real one lacks, so this one's may not be real.", "The ground state's bands, in r²SCAN, touch or overlap only slightly, and that functional can close a real gap."]}, "run_times": {"this_property": ["r²SCAN single point (12 atoms, 90 k-points, spin-polarised, light settings): 18 s on 4 vCPUs (AMD EPYC).", "r²SCAN single point with exchange couplings (12 atoms, 500 k-points, spin-polarised): 9.1 min on 16 vCPUs (Intel Xeon).", "UppASD, classical Heisenberg Monte Carlo temperature scan with the model's ground state (4 spins and 2,560 couplings per cell, supercells of some thousands of spins): 7.2 min on 2 vCPUs (AMD EPYC).", "Together these used 2.7 vCPU-hours."]}}